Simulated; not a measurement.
{"property": "XPS core-level shifts at a defect", "host": "monoclinic ZrO₂", "formula": "ZrO2", "space_group": "P2_1/c", "defect": "Ca on a site of Zr next to a vacancy of O", "symbol": "Ca_Zr–v_O(-2)", "charge": -2, "series": ["Core-level shifts of Ca in monoclinic ZrO₂", "Core-level shifts of the host's atoms around a guest on a site of Zr next to a vacancy of O in monoclinic ZrO₂"], "method": "Every value is calculated by DFT, and not measured, in the plane-wave PAW program VASP 6.6.1. The cell has 144 sites, on a lattice from r²SCAN in our DFT code, with one mean-value k-point, a cutoff of 410 eV and the PAW files Ca_sv, O and Zr_sv. The start is the lowest state of this charge in an earlier search of many sites, shapes and spins, in r²SCAN and HSE06. Its relaxation is in the meta-GGA r²SCAN, as a closed shell. That state's bonds, charges and core levels are used to choose at most three atoms, within 5.5 Å of the defect. On that structure, r²SCAN, the screened hybrid HSE06 and the GGA PBEsol give each one's binding energy as the difference of two total energies (ΔSCF), without and with a whole core hole. Its electron leaves the cell, the valence electrons relax, and the atoms and the other core electrons are held. The hole has no spin, and there is no spin–orbit coupling. Such an energy holds a constant of the PAW file, so only its shift is given, from a reference in the same supercell. Our own code aligns each cell with the perfect one by its far atoms' core levels, and takes out the potential of a charged defect's images, as Kumagai and Oba's point charges (Phys. Rev. B 89, 195205) in the crystal's calculated static permittivity. Bader charges are from critic2, with the smooth valence density summed in the whole density's basins, so they can differ from all-electron ones. The warm-ups start from neutral atoms' density, which in a charged cell draws a harmless warning from VASP's mixer (BRMIX).", "definitions": "A positive shift is to a higher binding energy. It's that between two peaks of one sample, with one Fermi level, in the limit of few defects. A defect that moves the Fermi level also moves all the peaks together, which isn't counted. A charged defect's own potential is counted, with no screening by free carriers or by a nearby defect of the other sign. The initial-state part is from the Kohn–Sham core level in the ground state, and the screening part is the rest, which is negative where the electrons screen the hole better than at the reference. The final state is the one that an SCF with a closed shell reached, and there are no satellites, widths or intensities. Few atoms lie beside a dilute defect, so a shift doesn't show that its peak could be seen. A small v is a vacancy.", "lab_check": "This method missed its lab check, whose mark was a mean miss of 25%. On 36 shifts of a host's atom with one or two known bonds changed, r²SCAN's mean miss was 0.63 eV, or 56% of the measured shifts' mean size (59% in HSE06 and 52% in PBEsol). Of the 34 that were measured at 0.3 eV or more, it gave 33 the right sign and 1 almost no shift, but it gave the smaller shift of Si–H in silicon the wrong sign. All are lines of O, C, Si, Ge or As, so no metal's line was checked, and none was measured at a lone defect in a bulk crystal. They are of the same bond at a surface, at an interface or in a film, where its strain, screening and charge differ. Our shift was too large in 13 of the 14 where our defect was charged (mostly O–H), and too small in 15 of the 22 where it was neutral. On 6 shifts between two forms of a guest, mostly in heavily doped or implanted samples, r²SCAN's mean miss was 2.55 eV (89%), with every sign right. Most of that miss is from two shifts in SiO₂ between forms of opposite charge, which it made about 2.5 times too large.", "known_error": "In our tests in r²SCAN, a cell about twice as large moved 35 shifts at 16 charged defects by a mean 0.02 eV (1.5% of their mean size) and at most 0.08, and 12 shifts at 6 neutral ones by a mean 0.04 eV (6%) and at most 0.15, at a deep defect in silicon. A cutoff of 600 eV with harder PAW files for the light elements moved 20 shifts by a mean 0.01 eV (0.7%). Like atoms' core levels in the perfect cells differ by up to 0.04 eV, and mostly by under 0.01, so a shift of under 0.1 eV means little. Searching 61 defects again, with three times the random moves, found a lower state at 7 of their 183 stable charges (4%).", "notes": ["Any electrons in the empty site are counted in its neighbours' Bader charges, and can be shared out unevenly among like atoms, so only their sum is reliable."], "lines": [{"line": "Ca 2p", "atom": "Ca1", "which": "the defect's own Ca", "neighbours_in_r²SCAN": "6 O at 2.20 to 2.41 Å", "Bader_charge_in_r²SCAN_e": 1.52, "against": "the line of Ca_Zr(-2) in the same crystal", "shift_eV": {"r²SCAN": -0.27, "HSE06": -0.27, "PBEsol": -0.23}, "agreement_between_methods": "The three methods agree on the sign. They span 0.04 eV, or 16% of their mean size.", "parts_in_r²SCAN_eV": {"initial_state": 0.3, "screening": -0.57}, "alignment_and_images_included_in_r²SCAN_eV": -0.03, "reference_sites_in_r²SCAN": [{"neighbours": "7 O at 2.21 to 2.41 Å", "Bader_charge_e": 1.56}]}, {"line": "O 1s", "atom": "O4", "which": "the O whose bonds the defect changes most, or one of several such, which is on or near a site of its own, 2.2 Å from the nearest part of the defect", "neighbours_in_r²SCAN": "2 Zr at 1.96 to 2.07 Å and 1 Ca at 2.20 Å", "Bader_charge_in_r²SCAN_e": -1.3, "against": "the line of O on the same kind of site in the perfect crystal", "shift_eV": {"r²SCAN": -0.76, "HSE06": -0.82, "PBEsol": -0.74}, "shift_from_the_mean_line_of_all_its_sites_eV": {"r²SCAN": -0.99, "HSE06": -1.07, "PBEsol": -0.96}, "agreement_between_methods": "The three methods agree on the sign. They span 0.08 eV, or 10% of their mean size.", "parts_in_r²SCAN_eV": {"initial_state": -0.79, "screening": 0.03}, "alignment_and_images_included_in_r²SCAN_eV": -0.41, "reference_sites_in_r²SCAN": [{"share": 0.5, "neighbours": "4 Zr at 2.15 to 2.27 Å", "Bader_charge_e": -1.36, "shift_from_the_mean_eV": 0.22}, {"is_this_atom's": true, "share": 0.5, "neighbours": "3 Zr at 2.05 to 2.16 Å", "Bader_charge_e": -1.3, "shift_from_the_mean_eV": -0.22}]}, {"line": "Zr 3d", "atom": "Zr2", "which": "the Zr whose bonds the defect changes most, or one of several such, which is on or near a site of its own, 2.0 Å from the nearest part of the defect", "neighbours_in_r²SCAN": "6 O at 2.05 to 2.33 Å", "Bader_charge_in_r²SCAN_e": 2.07, "against": "the line of Zr in the perfect crystal", "shift_eV": {"r²SCAN": -1.62, "HSE06": -1.86, "PBEsol": -1.4}, "agreement_between_methods": "The three methods agree on the sign. They span 0.46 eV, or 28% of their mean size.", "parts_in_r²SCAN_eV": {"initial_state": -0.82, "screening": -0.8}, "alignment_and_images_included_in_r²SCAN_eV": -0.4, "reference_sites_in_r²SCAN": [{"neighbours": "7 O at 2.05 to 2.27 Å", "Bader_charge_e": 2.66}]}], "structure_in_r²SCAN": {"shape": "One Ca lies on a 7-fold site of Zr, with 6 O at 2.20 to 2.41 Å. A 3-fold site of O is empty, 2.02 Å from the Ca. The empty site of O is of kind 2 of 2, which has 3 Zr at 2.05 to 2.16 Å in the perfect crystal.", "largest_force_eV_per_Å": 0.03, "triplet_above_the_closed_shell_at_this_structure_and_k_point_eV": 0.63, "nearest_and_most_shifted_atoms": {"columns": "atom, x, y and z (Å from the defect's middle), Bader charge (e), and initial-state shift (eV; Ca 2p, O 1s and Zr 3d) from its own site in the perfect crystal, or for one of the defect's own atoms from its reference", "rows": ["Ca1 0.574 0.759 -0.335 +1.52 +0.30", "Zr2 -2.285 -1.840 0.075 +2.07 -0.82", "Zr3 0.171 -1.424 2.262 +2.15 -1.05", "O4 -1.255 1.915 -0.721 -1.30 -0.79", "O5 1.346 2.343 1.135 -1.35 -0.70", "O6 -0.238 0.004 -2.353 -1.31 -0.70", "O7 1.782 -0.358 1.341 -1.38 -0.63", "O8 2.287 -0.427 -1.454 -1.36 -0.76", "O9 1.786 2.396 -1.626 -1.34 -0.56", "O10 -1.547 -2.513 1.959 -1.32 -0.22", "O11 -1.002 0.102 2.959 -1.33 -0.21", "O12 -1.103 -3.339 -0.678 -1.32 -0.26", "O13 -2.976 -0.363 -1.347 -1.37 -0.29", "O14 1.285 -3.016 1.043 -1.37 -0.34", "O15 -3.406 -0.289 1.275 -1.37 -0.23", "Zr16 -1.860 1.201 -2.566 +2.64 -0.50"]}, "references": {"Ca_Zr(-2)": "One Ca lies on a 7-fold site of Zr, with 7 O at 2.21 to 2.41 Å."}, "primitive_cell_Å": ["5.1534 0.0000 -0.0098", "0.0000 5.2249 0.0000", "-0.8617 0.0000 5.2606"], "supercell_matrix": [[-1, -2, -1], [1, -2, 1], [-2, 1, 1]], "nearest_image_Å": 12.5}, "run_times": ["r²SCAN relaxation in VASP, with core levels and a triplet's single point, 2 runs (143 to 144 atoms): 763 to 1,336 s each on 16 vCPUs (AMD EPYC, Intel Xeon).", "r²SCAN relaxation of the perfect cell in VASP, with core levels and Bader charges (144 atoms): 405 s on 16 vCPUs (AMD EPYC).", "r²SCAN single point in VASP, and its Bader charges in critic2, 3 runs (143 to 144 atoms): 298 to 431 s each on 16 vCPUs (AMD EPYC).", "r²SCAN single points without a core hole and with each, in VASP, from a semilocal warm-up, 4 runs (143 to 144 atoms): 577 to 958 s each on 16 vCPUs (AMD EPYC).", "HSE06 single point without a core hole, in VASP, from a semilocal warm-up, 3 runs (143 to 144 atoms): 1,031 to 1,351 s each on 16 vCPUs (AMD EPYC).", "HSE06 single point with a core hole, in VASP, from a semilocal warm-up, 7 runs (143 to 144 atoms): 1,145 to 1,524 s each on 16 vCPUs (AMD EPYC, Intel Xeon).", "PBEsol single points without a core hole and with each, in VASP, from a semilocal warm-up, 4 runs (143 to 144 atoms): 239 to 523 s each on 16 vCPUs (AMD EPYC).", "PBEsol single point without a core hole, in VASP, from a semilocal warm-up (144 atoms): 140 s on 16 vCPUs (AMD EPYC)."]}